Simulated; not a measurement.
{"material": "amorphous SiO₂/largely crystalline HfO₂ with an oxide layer of 50% Gd and 50% Nb", "family": "dipole layers between amorphous silica and largely crystalline hafnia", "design": {"dopant": "Nb", "codopant": "Gd", "share": 50}, "added_cations_1e14_per_cm2": {"Gd": 3.63, "Nb": 3.63}, "method": "Learned potentials made this structure. NEP89 quenched the two films, and PET-MAD relaxed them, and then, with every mass set to 25 u, melted the middle of the stack at 5000 K, held it at 3200 K for 4.5 ps, cooled it to 1400 K in 9 ps and then to 100 K, and relaxed it. r²SCAN in VASP at 420 eV (PAW, Γ point, dipole correction) then relaxed it for up to 12 steps, towards 0.12 eV/Å. Atoms tagged 0 stayed where the potentials put them, and those tagged 2 moved as one body. A threshold shift is the vacuum step of a blank, which is the same stack with a layer of HfO₂, less this stack's. The learned potential is poor for open 4f shells, so it melted Y in place of Gd, and only the DFT relaxation tells the two apart. There Gd is trivalent, with its 4f electrons held in the core, so their levels are left out of the gap. Our DFT code has no PAW file of Eu, Gd or Yb with 4f in the core, so VASP calculated these cells. The undoped ones are our DFT code's.", "check_against_measurements": "This method missed its check: for six elements, differences between mean shifts were 0.32 V off, where 0.25 was allowed and predicting no change gives 0.44. That supports a large change's direction, and not its size. The other quantities are unchecked. Measured with Gd alone, in other stacks: about −0.35 V from a cap of unknown dose, though +0.11 V without the gate's silicon overlayer (Caraveo-Frescas et al., Applied Physics Letters, 2012). No measured shift was compared for Nb.", "limits": "There is no silicon channel, gate metal or fixed charge, and the layer was put at the interface by hand. The potentials have no explicit long-range electrostatics. PET-MAD's energies favour large dipoles more than r²SCAN's do, so it probably exaggerates differences between layers. The slab's free faces can set its gap. The melt's height is fixed by an assumed volume for each oxide, which the added thickness mostly repeats.", "note": "This is one small glass. Its step scatters from glass to glass by 0.6 to 1.2 V, depending on the layer, so only the mean of many is a prediction. A state's shares are of its weight inside VASP's PAW spheres, and another division would give other shares.", "zero_of_the_shifts": "The blank only adds HfO₂ to HfO₂, which should shift nothing, yet its vacuum step lies 0.26 ± 0.05 V from that of the stack with no layer, for an unknown cause. So the zero of these shifts is unsure by about that much, and those from the blank were mostly more negative than the measured ones. This layer's mean shift is negative from the blank and positive from the stack with no layer, so the calculation doesn't show which way it moves a threshold.", "threshold_shift_of_all_cells_V": {"mean": -0.213, "standard_error": 0.074, "cells": 127, "mean_from_the_stack_with_no_layer": 0.05}, "r2SCAN": {"vacuum_step_hafnia_less_silica_eV": -2.223, "slab_gap_eV": 2.686, "highest_filled_state_shares": {"Si": 0.01, "O": 0.97, "Hf": 0.0, "Gd": 0.02, "Nb": 0.0}, "lowest_empty_state_shares": {"Si": 0.0, "O": 0.14, "Hf": 0.07, "Gd": 0.01, "Nb": 0.78}, "threshold_shift_V": 0.202, "largest_force_left_eV_per_angstrom": 0.259, "dopants": {"Gd": {"effective_coordination_number": 4.7, "oxygen_bond_angstrom": 2.25, "share_of_its_oxygens_on_Si": 0.44, "share_of_its_oxygens_on_Hf": 0.44}, "Nb": {"effective_coordination_number": 4.91, "oxygen_bond_angstrom": 1.956, "share_of_its_oxygens_on_Si": 0.17, "share_of_its_oxygens_on_Hf": 0.67}}, "Si_O_Si_bridges": 41, "oxygens_on_one_Si": 14, "O_O_bonds": 0}, "structure_from_the_learned_potentials": {"cell_angstrom": [10.5, 10.5, 30.0], "elements": "Si O O Si O O Si O O O O O O O O O O O Si Si O Si O O O O Si Si O O Si O O Si Si O Si O Si Si O O O O Si Si O O O O O O O Si Si O O O Si Si Si O O Si O O O Si O O O Si O Hf Hf O Hf O O O Hf O O Hf O O O O O O Hf Hf Hf O O O O Hf O Hf Hf O O Hf Hf O O Hf O Hf Hf O Hf O Hf O Hf O O O O O Hf O O Hf O O O Hf O O O O O O O O O O O Hf O Hf Gd O O O O O Nb O O O O O O Gd O O O Gd Nb O Nb Gd O Nb", "tags": "110110010111001001101111011001000100010100000111100100100011011010001010111222122112212221121211222211121221122221121111221122121121211221221112111111111111111111111111", "positions_angstrom": [[4.87, 1.256, 13.205], [3.512, 6.826, 9.94], [6.627, 9.704, 5.641], [10.086, 1.086, 11.357], [8.997, 6.303, 12.091], [6.718, 4.893, 7.835], [4.509, 2.993, 8.548], [5.878, 2.942, 9.402], [7.6, 8.615, 7.932], [1.728, 3.236, 11.045], [10.37, 8.042, 16.764], [9.432, 8.684, 10.218], [5.556, 5.339, 5.497], [1.045, 4.351, 6.158], [6.045, 0.82, 12.112], [8.348, 3.036, 8.498], [1.243, 9.675, 5.772], [7.63, 4.532, 10.478], [2.156, 6.925, 14.562], [0.204, 8.68, 6.548], [3.434, 1.397, 12.365], [7.21, 10.179, 11.857], [2.206, 3.269, 13.682], [3.962, 9.572, 9.991], [4.457, 6.346, 7.617], [8.699, 0.417, 11.881], [3.185, 8.275, 10.643], [7.862, 9.688, 6.717], [9.864, 2.401, 6.461], [10.215, 4.997, 10.114], [4.021, 10.445, 8.657], [7.293, 3.114, 6.05], [2.915, 6.08, 5.524], [0.443, 3.493, 10.045], [3.371, 5.82, 8.68], [4.822, 3.277, 6.968], [7.117, 3.914, 9.078], [0.351, 0.266, 10.164], [1.555, 5.878, 6.414], [8.784, 5.674, 10.583], [3.652, 4.265, 9.097], [3.831, 10.454, 5.537], [1.917, 5.953, 7.995], [3.85, 1.557, 8.747], [6.113, 4.17, 6.496], [2.046, 2.311, 12.408], [7.021, 9.426, 10.383], [9.438, 8.849, 14.471], [1.579, 8.456, 10.444], [1.891, 1.73, 6.39], [5.171, 9.845, 7.676], [9.572, 5.72, 15.211], [8.015, 0.734, 7.206], [0.844, 2.901, 6.894], [9.669, 9.33, 16.01], [9.223, 9.119, 6.04], [2.683, 10.059, 7.822], [0.941, 3.118, 8.508], [0.364, 9.215, 9.73], [7.978, 8.422, 9.524], [2.395, 0.167, 6.335], [1.785, 5.694, 15.591], [7.936, 6.936, 17.352], [8.362, 2.306, 7.027], [3.652, 8.273, 12.152], [4.749, 7.971, 5.618], [0.517, 7.113, 6.156], [4.431, 6.442, 6.003], [8.004, 6.803, 9.702], [0.293, 8.938, 8.155], [9.793, 2.521, 10.665], [5.069, 9.499, 6.077], [2.23, 8.403, 15.23], [3.726, 0.428, 19.052], [1.528, 8.876, 20.49], [3.644, 9.144, 22.683], [4.761, 7.395, 22.972], [6.126, 0.392, 24.444], [7.603, 6.83, 20.264], [3.642, 5.649, 22.684], [4.759, 0.394, 22.969], [2.331, 3.835, 20.429], [4.64, 5.233, 18.659], [7.425, 9.138, 24.073], [3.644, 2.146, 22.682], [4.994, 7.476, 20.944], [8.894, 5.641, 22.684], [6.17, 2.138, 22.486], [8.569, 0.388, 24.495], [3.137, 3.238, 16.851], [6.155, 2.367, 20.341], [2.176, 9.142, 24.077], [1.082, 5.538, 20.286], [3.32, 3.896, 24.496], [4.804, 2.316, 18.864], [4.965, 3.946, 20.898], [8.569, 3.887, 24.494], [4.759, 3.897, 22.97], [8.574, 7.39, 24.501], [7.421, 2.137, 24.07], [1.85, 8.908, 17.147], [10.197, 0.547, 20.799], [8.566, 4.245, 17.1], [2.173, 2.144, 24.072], [0.341, 5.044, 16.727], [0.877, 3.895, 24.446], [8.896, 9.138, 22.683], [9.076, 7.497, 19.168], [7.023, 9.009, 12.951], [10.013, 7.39, 22.975], [10.009, 3.889, 22.97], [0.924, 9.133, 22.492], [7.424, 5.639, 24.073], [5.728, 5.366, 16.216], [6.113, 9.007, 20.14], [3.325, 7.397, 24.503], [1.079, 1.992, 20.452], [7.253, 4.18, 19.958], [5.505, 10.088, 18.371], [2.379, 0.366, 20.683], [6.172, 9.136, 22.489], [6.132, 7.39, 24.446], [1.453, 1.8, 16.949], [2.322, 1.962, 18.785], [6.127, 3.893, 24.444], [2.173, 5.645, 24.076], [10.434, 2.17, 18.532], [0.92, 2.138, 22.488], [5.219, 0.376, 20.739], [8.921, 3.651, 19.062], [6.172, 5.64, 22.488], [2.281, 7.041, 20.428], [0.922, 5.638, 22.49], [10.282, 7.342, 20.808], [7.821, 1.865, 19.268], [3.32, 0.396, 24.494], [8.893, 2.137, 22.68], [8.291, 9.953, 16.652], [0.882, 7.389, 24.451], [0.878, 0.394, 24.445], [10.18, 3.765, 20.734], [5.915, 5.77, 20.328], [2.904, 9.104, 18.968], [10.01, 0.389, 22.971], [3.724, 4.141, 14.8], [4.951, 0.007, 14.338], [1.791, 4.931, 18.299], [5.094, 2.633, 14.035], [0.289, 9.066, 18.92], [8.003, 9.243, 19.587], [7.652, 5.693, 16.107], [0.715, 1.324, 12.526], [0.299, 0.02, 16.465], [0.484, 3.246, 16.103], [3.655, 6.402, 14.155], [9.979, 5.608, 18.774], [5.736, 7.525, 18.667], [9.246, 0.283, 18.745], [3.083, 7.207, 17.332], [2.876, 0.223, 17.018], [5.399, 8.206, 15.956], [6.053, 10.201, 16.276], [3.373, 3.824, 18.713], [0.796, 6.95, 13.595], [9.392, 7.043, 13.772], [5.085, 8.277, 13.639], [7.506, 6.66, 14.46], [4.843, 6.884, 17.22]]}, "structure_after_r2SCAN": {"cell_angstrom": [10.5, 10.5, 30.0], "elements": "Si O O Si O O Si O O O O O O O O O O O Si Si O Si O O O O Si Si O O Si O O Si Si O Si O Si Si O O O O Si Si O O O O O O O Si Si O O O Si Si Si O O Si O O O Si O O O Si O Hf Hf O Hf O O O Hf O O Hf O O O O O O Hf Hf Hf O O O O Hf O Hf Hf O O Hf Hf O O Hf O Hf Hf O Hf O Hf O Hf O O O O O Hf O O Hf O O O Hf O O O O O O O O O O O Hf O Hf Gd O O O O O Nb O O O O O O Gd O O O Gd Nb O Nb Gd O Nb", "tags": "110110010111001001101111011001000100010100000111100100100011011010001010111222122112212221121211222211121221122221121111221122121121211221221112111111111111111111111111", "positions_angstrom": [[4.796, 1.082, 13.154], [3.493, 6.827, 9.932], [6.627, 9.704, 5.641], [10.027, 1.07, 11.312], [8.976, 6.268, 12.051], [6.718, 4.893, 7.835], [4.509, 2.993, 8.548], [5.876, 2.947, 9.408], [7.6, 8.615, 7.932], [1.709, 3.187, 11.046], [10.417, 8.043, 16.318], [9.424, 8.661, 10.224], [5.556, 5.339, 5.497], [1.045, 4.351, 6.158], [5.992, 0.747, 12.071], [8.348, 3.036, 8.498], [1.243, 9.675, 5.772], [7.622, 4.532, 10.481], [2.158, 6.755, 14.41], [0.204, 8.68, 6.548], [3.386, 1.325, 12.314], [7.176, 10.139, 11.789], [2.131, 3.123, 13.698], [3.96, 9.566, 9.992], [4.457, 6.346, 7.617], [8.636, 0.417, 11.824], [3.17, 8.273, 10.631], [7.862, 9.688, 6.717], [9.864, 2.401, 6.461], [10.225, 4.983, 10.081], [4.021, 10.445, 8.657], [7.293, 3.114, 6.05], [2.915, 6.08, 5.524], [0.435, 3.472, 10.032], [3.371, 5.82, 8.68], [4.822, 3.277, 6.968], [7.117, 3.914, 9.078], [0.285, 0.28, 10.099], [1.555, 5.878, 6.414], [8.795, 5.653, 10.537], [3.652, 4.265, 9.097], [3.831, 10.454, 5.537], [1.917, 5.953, 7.995], [3.85, 1.557, 8.747], [6.113, 4.17, 6.496], [1.994, 2.223, 12.378], [7.0, 9.408, 10.319], [9.42, 8.946, 14.176], [1.57, 8.494, 10.447], [1.891, 1.73, 6.39], [5.171, 9.845, 7.676], [9.477, 5.64, 15.13], [8.015, 0.734, 7.206], [0.844, 2.901, 6.894], [9.567, 9.341, 15.756], [9.223, 9.119, 6.04], [2.683, 10.059, 7.822], [0.941, 3.118, 8.508], [0.346, 9.216, 9.72], [7.98, 8.402, 9.5], [2.395, 0.167, 6.335], [1.692, 5.644, 15.541], [7.867, 6.881, 17.29], [8.362, 2.306, 7.027], [3.624, 8.202, 12.142], [4.749, 7.971, 5.618], [0.517, 7.113, 6.156], [4.431, 6.442, 6.003], [8.037, 6.78, 9.646], [0.293, 8.938, 8.155], [9.765, 2.53, 10.667], [5.069, 9.499, 6.077], [2.388, 8.277, 14.964], [3.444, 0.252, 18.986], [1.058, 8.785, 20.297], [3.308, 8.964, 22.541], [4.425, 7.215, 22.83], [5.79, 0.212, 24.302], [7.221, 6.861, 20.394], [3.306, 5.469, 22.542], [4.423, 0.214, 22.827], [2.002, 3.676, 20.404], [4.428, 5.091, 18.502], [7.089, 8.958, 23.931], [3.308, 1.966, 22.54], [4.608, 7.281, 20.805], [8.558, 5.461, 22.542], [5.834, 1.958, 22.344], [8.233, 0.208, 24.353], [2.966, 3.13, 16.825], [5.898, 2.215, 20.206], [1.84, 8.962, 23.935], [0.777, 5.427, 20.196], [2.984, 3.716, 24.354], [4.577, 2.096, 18.734], [4.619, 3.767, 20.702], [8.233, 3.707, 24.352], [4.423, 3.717, 22.828], [8.238, 7.21, 24.359], [7.085, 1.958, 23.928], [1.778, 8.872, 16.75], [9.942, 0.317, 20.645], [8.404, 4.142, 16.997], [1.837, 1.965, 23.93], [0.235, 4.976, 16.647], [0.541, 3.715, 24.304], [8.56, 8.958, 22.541], [8.706, 7.371, 19.188], [7.016, 8.935, 12.841], [9.677, 7.21, 22.833], [9.673, 3.71, 22.828], [0.588, 8.953, 22.35], [7.088, 5.459, 23.931], [5.633, 5.248, 16.073], [5.828, 8.795, 20.081], [2.989, 7.217, 24.361], [0.783, 1.83, 20.329], [6.977, 4.068, 19.827], [5.127, 9.795, 18.31], [2.077, 0.21, 20.595], [5.836, 8.956, 22.346], [5.796, 7.21, 24.304], [1.337, 1.742, 16.828], [2.074, 1.804, 18.709], [5.791, 3.713, 24.302], [1.837, 5.465, 23.934], [10.186, 2.07, 18.449], [0.584, 1.958, 22.346], [4.91, 0.219, 20.629], [8.675, 3.524, 18.933], [5.836, 5.46, 22.346], [1.896, 6.991, 20.27], [0.586, 5.459, 22.348], [9.943, 7.155, 20.758], [7.538, 1.756, 19.131], [2.984, 0.216, 24.352], [8.557, 1.957, 22.538], [8.139, 9.836, 16.412], [0.546, 7.209, 24.309], [0.542, 0.214, 24.303], [9.864, 3.61, 20.632], [5.648, 5.638, 20.21], [2.325, 9.111, 18.722], [9.674, 0.209, 22.828], [3.711, 3.956, 14.805], [4.83, -0.225, 14.205], [1.586, 4.818, 18.268], [5.053, 2.36, 14.134], [-0.296, 8.771, 18.801], [7.648, 9.151, 19.435], [7.563, 5.639, 15.992], [0.662, 1.243, 12.484], [0.171, 0.004, 16.31], [0.335, 3.19, 16.041], [3.626, 6.149, 14.035], [9.722, 5.495, 18.723], [5.621, 7.283, 18.612], [8.963, 0.138, 18.522], [2.951, 7.2, 17.245], [2.798, 0.196, 16.797], [5.348, 8.125, 15.909], [5.777, 10.218, 16.213], [3.167, 3.678, 18.768], [0.788, 6.83, 13.475], [9.382, 7.046, 13.707], [5.149, 8.054, 13.561], [7.441, 6.708, 14.381], [4.705, 6.765, 17.093]]}, "run_times": ["melt and quench of 2 cells with the learned potential PET-MAD, 64 runs (168 atoms): 2,176 to 6,065 s each on 4 vCPUs (AMD EPYC, Intel Xeon).", "r²SCAN relaxation in VASP, 128 runs (168 atoms): 936 to 8,833 s each on 16 vCPUs (AMD EPYC, Intel Xeon).", "HSE06 single point in VASP, 4 runs (168 atoms): 1,689 to 2,091 s each on 16 vCPUs (AMD EPYC)."]}